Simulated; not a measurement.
{"formula": "B4C", "space_group": "Cm", "property": "surface energy and band edges", "of": {"face": "(1 0 0)", "terminations": ["C, with 2 B at 0.51 Å beneath it as cut", "2 B, with B at 0.21 Å, B at 1.10 Å, 2 B at 1.29 Å and C at 1.66 Å beneath it as cut"]}, "method": {"name": "r²SCAN on a slab", "program": "dft"}, "notes": ["The cut breaks 24.8 B–B (1.75 to 1.80 Å) and 10.6 B–C (1.58 to 1.76 Å) bonds per nm², for the two new faces together.", "The slab's two sides differ, so its energy and stress are their means, and any pair of numbers is in the order of the terminations.", "The slab is bare and stoichiometric. A learned potential (PET-OMat) chose its cut.", "The remaining notes are on the crystal's structure and ground state.", "The gap in r²SCAN is typically 20 to 30% too narrow, by our tests."], "caution": "Some of these results are doubtful; see the notes after them.", "values": {"mean_surface_energy_J_per_m2": null, "ionisation_energy_eV": null, "electron_affinity_eV": null}, "structure": {"cell": {"a": 8.753, "b": 5.594, "c": 5.045, "beta": 118.8}, "sites": [["B", "2a", 0, 0, 0], ["B", "2a", 0.1852, 0, 0.6568], ["B", "2a", 0.3834, 0, 0.6312], ["B", "2a", 0.6939, 0, 0.8083], ["B", "4b", 0.0249, 0.1625, 0.324], ["B", "4b", 0.1327, 0.2568, 0.1185], ["B", "4b", 0.2509, 0.2543, 0.5141], ["B", "4b", 0.3566, 0.161, 0.304], ["C", "2a", 0.1965, 0, 0.9944], ["C", "2a", 0.5729, 0, 0.9232], ["C", "2a", 0.8177, 0, 0.701]], "relaxed_in": "r²SCAN", "starting_structure": "a calculated one from the Alexandria database", "slab": {"atoms": 75, "thickness_A": 19.2, "surface_cell": {"a": 5.04, "b": 5.59, "gamma": 90.0}}}, "ground_state": {"method": "r²SCAN", "program": "dft", "energy_above_hull_meV_per_atom": 0, "magnetic_order": "none"}, "notes_on_the_results": {"notes": ["As cut, the slab has an electric field inside, from a polar cut or from charge that passes between its sides, and it wasn't relaxed. Another termination of this face needn't have one. Such a field tilts a slab's levels, and makes its energy depend on its thickness. So its figures are unreliable, and none is given as a value."], "on_the_method": {"known_error": "None applies, since it gives no value."}}, "run_times": {"this_property": ["The learned potential PET-OMat, first guess at the structure, which DFT may not use (15 atoms): 10 s on 4 vCPUs (Intel Xeon).", "The learned potential PET-OMat, screening and relaxations of candidate slabs, 5 runs (at most 128 atoms): from 3.1 min (1 face) to 14 min (12 faces) on 16 vCPUs (AMD EPYC), summing to 30 min.", "r²SCAN single point, 27 runs: from 3 s (30 atoms, 56 k-points) to 17 min (150 atoms, 60 k-points, cell with vacuum) on 16 vCPUs, summing to 59 min.", "r²SCAN single point, 6 runs: from 5 s (15 atoms, 96 k-points) to 25 s (45 atoms, 16 k-points, cell with vacuum) on 4 vCPUs (AMD EPYC), summing to 61 s.", "r²SCAN relaxation in a fixed cell, 3 runs (cell with vacuum): from 1.8 min (45 atoms, 49 k-points, 5 steps) to 2.5 min (75 atoms, 49 k-points, 4 steps) on 16 vCPUs (AMD EPYC), summing to 6.1 min.", "HSE06 single point with band energies (15 atoms, 60 k-points, bands at 4 k-points): 17 s on 16 vCPUs (AMD EPYC).", "r²SCAN single point with band energies, 2 runs (15 atoms, 60 k-points, bands at 1 k-point): 5 s each on 4 vCPUs (AMD EPYC).", "HSE06 single point (45 atoms, 16 k-points, cell with vacuum): 4.4 min on 16 vCPUs (AMD EPYC).", "Together these used 27 vCPU-hours.", "These runs were for 8 cuts of its faces together."]}}